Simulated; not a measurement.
{"material": "I4₁md TaAs(001) on P6₃/mmc RhTe(10-10)", "family": "joints between two conductors", "design": {"substrate": "RhTe", "film": "TaAs", "fit": 1}, "method": "One abrupt interface between two stoichiometric slabs in vacuum, at 0 K, with the film strained to the substrate. Indices are on the axes of each space group's standard setting. Each crystal was relaxed beforehand in r²SCAN+rVV10 in VASP. The learned potential PET-MAD ranked its faces and endings, and with D3 chose the arrangement, and but for magnetic metals and some other magnets set the film's thinning and inner displacements and each slab's far face, which DFT holds as they are. On earlier builds of our DFT code (PAW, 480 eV, dipole correction), r²SCAN+rVV10 first relaxed up to 6 Å on each side of the interface, and the same atoms of each slab alone, for up to three pairs of endings. The reported pair is the one that then had the highest work of separation less the cost of its two cuts, which is the potential's less what the bare slabs gain in DFT. The (001) of TaAs is cut with its metal outermost. Wherever its bare slab's outer plane isn't yet wholly of As, the method starts that slab again with its outer bilayer slid and turned over, so that each Ta lies over an atom of As in the next bilayer, and each As over one of Ta. The film is then joined to the substrate again. PET-MAD, with D3, tries 48 placings of the two relaxed slabs as rigid bodies, and r²SCAN+rVV10 relaxes the best. That cell ends 0.33 J/m² above the first, so the first is reported. In the reported joined cell, TaAs's outer plane is still wholly of Ta. The other bare slab is the search's own, and may not be its lowest.", "check_against_measurements": {"summary": "The works were compared with published values for 30 pairs. The 6 pairs of solid elements, whose values rest on estimated surface energies, were 0.27 J/m² off (root mean square), but the 24 of a metal on a carbide, nitride or boride, mostly measured as liquid drops and then raised by 28% (the median by which the solid metals' calculated surface energies exceed their liquids' measured surface tensions), were 1.3 J/m² too high on average, and their differences hardly beat predicting none (1.15 against 1.26 J/m²). The work functions of 41 faces, nearly all of elements, were 0.31 eV off, and 0.11 eV too low on average. Works between other compounds, and the distance, are unchecked. About a fifth of the library was added after this comparison: most of its magnets, ordered alloys and semimetals, every crystal of over 24 atoms, and those with Pr, Nd or a noble gas.", "properties": {"work of separation": {"bar": "missed, with an error in a change of 1.18 J/m², against a bar of 0.45 and 1.44 for predicting no change", "least_change_taken_as_resolved": "1.45 J/m²"}, "contact potential": {"bar": "missed, with an error in a change of 0.41 eV, against a bar of 0.30 and 0.82 for predicting no change", "least_change_taken_as_resolved": "0.45 eV"}}}, "warnings": ["Nothing tests how far the two crystals would react in time, or whether this interface could be grown. Other faces, endings or oxygen contents can give very different values."], "caution": "Some of these results are doubtful; see the notes after them.", "substrate": {"formula": "RhTe", "space_group": "P6_3/mmc", "lattice_lengths_A": [4.006, 4.006, 5.693], "face": "(10-10)", "cells_in_the_ending": 1, "outer_planes_before_relaxing": "Te, Rh₂ at 1.2 Å, Te at 2.3 Å", "on_the_relaxed_bare_face": "each element's outermost atom lies at a depth of 0.0 Å for Te and 1.2 Å for Rh", "bare_work_function_eV": 4.78}, "film": {"formula": "TaAs", "space_group": "I4_1md", "lattice_lengths_A": [3.437, 3.437, 11.67], "face": "(001)", "cells_in_the_ending": 1, "outer_planes_before_relaxing": "Ta, As at 1.0 Å, Ta at 2.9 Å", "on_the_relaxed_bare_face": "each element's outermost atom lies at a depth of 0.0 Å for As and 1.1 Å for Ta", "note": "The lattice lengths are the unstrained crystal's, and the bare levels the strained film's.", "bare_work_function_eV": 4.28}, "fit": "6 cells of TaAs(001) on 3 of RhTe(10-10), with [010] along [1-21-3], in 68.4 Å² and 96 atoms; the film is strained by +1.3% and −4.7% in the plane and +1.7% along its normal", "values": {"work_of_separation_J_per_m2": 0.83, "shortest_distance_across_A": 2.47, "contact_potential_eV": -0.5}, "standard_errors": {}, "definitions": {"work_of_separation_J_per_m2": "The energy to part the interface into two relaxed slabs, with the film still strained.", "shortest_distance_across_A": "The shortest distance between an atom of the substrate and one of the film.", "contact_potential_eV": "The film's work function less the substrate's, on the bare faces that join."}, "search": ["the learned potential PET-MAD, with D3's dispersion, relaxed 32 placings, and has a work of separation of 3.14 J/m² for this one, against its own bare slabs", "RhTe ends, before relaxing and in one cell of its face, in Te, Rh₂ at 1.2 Å, Te at 2.3 Å", "TaAs ends, before relaxing and in one cell of its face, in Ta, As at 1.0 Å, Ta at 2.9 Å"], "other_endings": [], "bonding": "shortest distance across 2.47 Å (Ta–Rh, the film's atom first); contacts within 1.17 times their covalent radii and 0.7 Å of both atoms' shortest: Ta–Rh 11.7 per nm² at 2.47–3.43 Å, Ta–Te 10.2 per nm² at 2.74–3.30 Å", "structure": {"cell_A": [[4.006, 5.693, 0.0], [-8.012, 5.693, 0.0], [0.0, 0.0, 38.4]], "symbols": "Te Rh Rh Te Te Rh Rh Te Te Rh Rh Te Te Rh Rh Te Te Rh Rh Te Te Rh Rh Te Te Rh Rh Te Te Rh Rh Te Te Rh Rh Te Te Rh Rh Te Te Rh Rh Te Te Rh Rh Te As Ta As Ta As Ta As Ta As Ta As Ta As Ta As Ta As Ta As Ta As Ta As Ta As Ta As Ta As Ta As Ta As Ta As Ta As Ta As Ta As Ta As Ta As Ta As Ta", "substrate_atoms": 48, "positions_from_the_learned_potential_A": [[-4.01, 7.11, 7.06], [-2.01, 5.74, 8.3], [-2.0, 8.49, 8.3], [-4.01, 4.27, 9.26], [-2.0, 7.12, 10.52], [-0.0, 5.69, 11.61], [-4.01, 2.85, 11.61], [-2.0, 9.96, 12.78], [-4.01, 7.12, 13.94], [-1.94, 5.61, 15.14], [-2.01, 8.45, 15.23], [-4.0, 4.2, 16.22], [-1.85, 6.86, 17.49], [-3.98, 6.02, 19.11], [-3.75, 8.51, 17.91], [-1.91, 9.89, 19.3], [-0.0, 1.42, 7.06], [-6.01, 5.74, 8.3], [-6.01, 8.49, 8.3], [-4.01, 9.96, 9.26], [-6.01, 7.12, 10.52], [-4.01, 5.69, 11.61], [-4.01, 8.54, 11.61], [2.0, 4.27, 12.78], [0.0, 1.42, 13.94], [-5.91, 5.65, 15.03], [1.99, 2.84, 15.13], [-4.0, 10.13, 16.02], [-5.91, 7.03, 17.32], [-3.98, 11.36, 18.43], [0.44, 2.23, 19.63], [2.49, 3.86, 19.45], [-0.0, 7.11, 7.06], [2.0, 5.74, 8.3], [-2.0, 2.79, 8.3], [-0.0, 4.27, 9.26], [2.0, 7.12, 10.52], [-4.01, 11.38, 11.61], [0.0, 2.85, 11.61], [-2.0, 4.27, 12.78], [0.0, 7.12, 13.94], [1.85, 5.64, 15.1], [-1.99, 2.77, 15.2], [-0.0, 4.15, 16.34], [1.93, 6.89, 17.45], [0.29, 5.01, 19.12], [0.03, 7.7, 19.34], [-2.22, 4.0, 19.32], [0.11, 7.53, 31.34], [-1.56, 2.31, 30.33], [-1.23, 8.48, 28.35], [-2.89, 3.26, 27.36], [-4.23, 4.21, 25.38], [-1.89, 4.68, 24.4], [-2.86, 3.23, 22.49], [-0.53, 3.8, 21.52], [2.78, 5.63, 31.34], [-6.9, 6.11, 30.33], [1.44, 6.58, 28.35], [-0.22, 1.36, 27.36], [-1.56, 2.31, 25.39], [0.77, 2.77, 24.36], [-0.32, 1.38, 22.39], [-5.93, 7.52, 21.47], [-2.56, 9.43, 31.34], [-4.23, 4.21, 30.33], [-3.9, 10.37, 28.35], [-5.56, 5.16, 27.36], [-6.9, 6.11, 25.38], [-4.56, 6.6, 24.39], [-5.55, 5.18, 22.49], [-3.27, 5.63, 21.47], [-1.9, 4.68, 31.34], [0.44, 5.16, 30.33], [-3.23, 5.63, 28.35], [-0.89, 6.1, 27.36], [-2.22, 7.06, 25.39], [0.11, 7.53, 24.4], [-0.93, 6.13, 22.48], [1.32, 6.5, 21.26], [0.77, 2.78, 31.34], [-4.9, 8.95, 30.33], [-0.56, 3.73, 28.35], [1.78, 4.21, 27.36], [0.45, 5.15, 25.38], [2.79, 5.64, 24.38], [1.8, 4.21, 22.51], [-3.89, 10.44, 21.5], [-4.57, 6.58, 31.34], [-2.23, 7.05, 30.33], [-5.9, 7.53, 28.35], [-3.56, 8.0, 27.36], [-4.9, 8.96, 25.38], [-2.56, 9.43, 24.38], [-3.55, 8.03, 22.41], [-1.15, 8.47, 21.53]], "relaxed_positions_A": [[-4.01, 7.11, 7.06], [-2.01, 5.74, 8.3], [-2.0, 8.49, 8.3], [-4.01, 4.27, 9.26], [-2.0, 7.12, 10.52], [-0.0, 5.69, 11.61], [-4.01, 2.85, 11.61], [-2.0, 9.96, 12.78], [-4.01, 7.12, 13.94], [-1.95, 5.64, 15.13], [-2.06, 8.48, 15.22], [-4.01, 4.19, 16.25], [-1.94, 6.87, 17.5], [-3.95, 6.14, 19.26], [-3.83, 8.55, 17.92], [-1.91, 9.99, 19.4], [-0.0, 1.42, 7.06], [-6.01, 5.74, 8.3], [-6.01, 8.49, 8.3], [-4.01, 9.96, 9.26], [-6.01, 7.12, 10.52], [-4.01, 5.69, 11.61], [-4.01, 8.54, 11.61], [2.0, 4.27, 12.78], [0.0, 1.42, 13.94], [-5.85, 5.65, 15.01], [1.93, 2.83, 15.15], [-4.0, 10.14, 16.0], [-5.9, 7.06, 17.31], [-3.97, 11.39, 18.35], [0.61, 2.15, 19.67], [2.52, 3.98, 19.53], [-0.0, 7.11, 7.06], [2.0, 5.74, 8.3], [-2.0, 2.79, 8.3], [-0.0, 4.27, 9.26], [2.0, 7.12, 10.52], [-4.01, 11.38, 11.61], [0.0, 2.85, 11.61], [-2.0, 4.27, 12.78], [0.0, 7.12, 13.94], [1.87, 5.67, 15.07], [-1.99, 2.8, 15.17], [0.0, 4.19, 16.36], [1.93, 6.95, 17.38], [0.23, 4.89, 19.3], [-0.14, 7.53, 19.47], [-2.35, 3.88, 19.43], [0.14, 7.48, 31.53], [-1.53, 2.26, 30.52], [-1.19, 8.43, 28.54], [-2.86, 3.21, 27.55], [-4.2, 4.16, 25.55], [-1.86, 4.63, 24.55], [-2.82, 3.15, 22.63], [-0.52, 3.73, 21.57], [2.81, 5.58, 31.53], [-6.87, 6.06, 30.52], [1.48, 6.53, 28.54], [-0.19, 1.31, 27.55], [-1.53, 2.26, 25.56], [0.79, 2.72, 24.51], [-0.25, 1.32, 22.52], [-5.85, 7.47, 21.55], [-2.53, 9.38, 31.53], [-4.2, 4.16, 30.52], [-3.86, 10.33, 28.54], [-5.53, 5.11, 27.55], [-6.87, 6.06, 25.55], [-4.52, 6.54, 24.53], [-5.52, 5.13, 22.63], [-3.23, 5.55, 21.59], [-1.87, 4.63, 31.53], [0.47, 5.11, 30.52], [-3.2, 5.58, 28.54], [-0.86, 6.06, 27.55], [-2.19, 7.01, 25.55], [0.14, 7.47, 24.54], [-0.87, 6.06, 22.61], [1.39, 6.42, 21.44], [0.8, 2.74, 31.53], [-4.87, 8.9, 30.52], [-0.53, 3.68, 28.54], [1.81, 4.16, 27.55], [0.48, 5.09, 25.55], [2.82, 5.59, 24.52], [1.82, 4.15, 22.63], [-3.87, 10.37, 21.63], [-4.54, 6.53, 31.53], [-2.2, 7.01, 30.52], [-5.87, 7.48, 28.54], [-3.53, 7.95, 27.55], [-4.87, 8.91, 25.54], [-2.53, 9.38, 24.52], [-3.49, 7.96, 22.54], [-1.1, 8.42, 21.6]], "largest_force_eV_per_A": 0.075}, "notes_on_the_results": {"warnings": ["TaAs has few states at its Fermi level, which its faces, strain or doping can therefore move, and it's calculated without spin–orbit coupling.", "The joined cell has rearranged, moving an atom of Rh in RhTe by 1.4 Å, and another search could end elsewhere.", "Alone, the slab of TaAs has rearranged, moving an atom of Ta by 2.1 Å. Its bare levels are that slab's, and the work is measured against it.", "The new slab is one more start, and not a search of the face's reconstructions, and the second joined cell is one more placing. A lower joined cell would have a higher work, and could have another line-up and dipole. The comparison with measurements had each search's own bare slabs and joined cell, so it doesn't test a work that is found this way."]}, "run_times": ["structure search with the learned potential PET-MAD and D3 (96 atoms): 143 s on 16 vCPUs (AMD EPYC).", "r²SCAN+rVV10 relaxation of a slab in our DFT code, 3 runs (48 to 96 atoms): 49 to 484 s each on 16 vCPUs (Intel Xeon).", "r²SCAN+rVV10 single point of a slab in our DFT code (96 atoms): 173 s on 60 vCPUs (AMD EPYC).", "r²SCAN+rVV10 single point of a slab in our DFT code, 2 runs (48 atoms): 49 to 85 s each on 16 vCPUs (AMD EPYC, Intel Xeon).", "r²SCAN+rVV10 single point of a slab in our DFT code, 2 runs (96 atoms): 210 to 217 s each on 32 vCPUs (AMD EPYC).", "r²SCAN+rVV10 single point of a slab in our DFT code, 3 runs (48 atoms): 52 to 87 s each on 16 vCPUs (AMD EPYC).", "r²SCAN+rVV10 relaxation of a slab in our DFT code (48 atoms): 283 s on 8 vCPUs (Intel Xeon).", "search of a film's placings with the learned potential PET-MAD and D3 (96 atoms): 59 s on 16 vCPUs (AMD EPYC).", "r²SCAN+rVV10 relaxation of a slab in our DFT code (96 atoms): 130 s on 16 vCPUs (AMD EPYC)."]}